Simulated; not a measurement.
{"formula": "EuB6", "space_group": "Pm-3m", "property": "relaxed structure and ground state", "method": {"name": "revPBE+D3", "program": "dft", "in_general": "The crystal is relaxed with density functional theory in a plane-wave PAW code, using revPBE+D3, with spin. That is revPBE, a GGA functional, with the D3(BJ) correction for dispersion forces. DFT starts from a learned potential's guess (PET-MAD or PET-OMat) where that lies near the starting structure, and from the starting structure too where the guess goes far. A few collinear magnetic orders are tried wherever a moment survives, and the relaxation keeps the starting symmetry unless such an order lowers it. All this is at 0 K, for perfectly ordered crystals, without zero-point energy, spin–orbit coupling or a Hubbard U."}, "notes": ["Eu's 4f electrons are in the valence. Functionals often place such levels poorly, and we haven't tested revPBE+D3 on them."], "caution": "Some of these results are doubtful; see the notes after them.", "structure": {"cell": {"a": 4.116}, "sites": [["Eu", "1a", 0, 0, 0], ["B", "6f", 0.2003, 0.5, 0.5]], "relaxed_in": "revPBE+D3", "starting_structure": "a measured one from the Crystallography Open Database", "before_relaxation": {"space_group": "Pm-3m", "cell": {"a": 4.19}, "sites": [["Eu", "1a", 0, 0, 0], ["B", "6f", 0.2043, 0.5, 0.5]]}}, "values": {"volume_Å3_per_atom": 9.96, "density_g_per_cm3": 5.16, "formation_energy_eV_per_atom": -0.502, "band_gap_eV": 0.0, "magnetic_order": "ferromagnetic", "net_spin_moment_μB_per_formula_unit": 6.82, "largest_atomic_spin_moment_μB": 6.66}, "measured": ["Measured at an unlisted temperature: a = 4.190 Å (Tarascon et al., Solid State Communications, 1981; COD 1008905). The relaxed volume is 5.2% smaller. In the measured cell, the relaxed fractional coordinates put every atom within 0.02 Å of its measured place."], "notes_on_the_results": {"notes": ["Relaxed EuB₆: space group Pm-3m, 7 atoms in the primitive cell, 9.96 Å³ per atom, 5.16 g/cm³", "Neighbours: Eu has 24 B at 3.03 Å. B has 5 B (1 at 1.65 and 4 at 1.74 Å) and 4 Eu at 3.03 Å.", "Formation energy: −0.502 eV per atom, from bcc Eu (space group Im-3m, antiferromagnetic in revPBE+D3) and α-rhombohedral B (space group R-3m).", "Magnetism: undecided, since the lowest states are too close to rank with confidence. One has opposed spins and no net moment, and the results here are for another, which is ferromagnetic, with a net moment of 6.82 μB per formula unit (μ₀M = 1.140 T). The moments within atomic spheres, whose radii are about 0.4 of each atom's shortest bond and so grow with it, are Eu 6.66 μB.", "This is the lowest state found from four collinear starts. On the structure relaxed from parallel spins, rougher runs with fewer k-points give the states these energies in meV per Eu, by the share of Eu–Eu pairs that are opposed: parallel, 0; 2/3 at 4.12 Å, +0.5; 1/3 at 4.12 Å, +1.8; all at 4.12 Å, +8.1. With the full k-points, and relaxed only where that promised a gain, the best other state lies 3.0 meV per Eu higher.", "Band gap (revPBE+D3): none, so it is a metal. The density of states at the Fermi level, averaged over about 0.1 eV, is 0.32 per eV per atom. Its spin polarisation is 86%, in favour of the majority spin."]}, "run_times": {"this_calculation": ["revPBE+D3 single point, 8 runs (spin-polarised): from 2 s (7 atoms, 128 k-points) to 21 s (14 atoms, 686 k-points) on 4 vCPUs, summing to 48 s.", "revPBE+D3 relaxation (7 atoms, 9×9×9 k-mesh, spin-polarised, 5 steps): 12 s on 4 vCPUs (AMD EPYC).", "revPBE+D3 single point with band energies (7 atoms, 1,372 k-points, bands at 118 k-points, spin-polarised): 5 s on 4 vCPUs (AMD EPYC).", "s-dftd3, D3 dispersion energies at several volumes (7 atoms): 1 s on 4 vCPUs (AMD EPYC).", "Together these used 4.4 vCPU-minutes."]}}